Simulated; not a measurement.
{"formula": "MgIn2", "space_group": "Immm", "property": "optical response and colour of a metal", "method": {"name": "r²SCAN", "program": "dft", "known_error": "In our tests on 21 metals, its reflectance near 633 nm missed the measured one by 4 percentage points in the median, but by 19 to 28 in copper, TiN and AuAl₂, and in an earlier test by 38 in VN."}, "notes": ["The spectrum is that of independent particles, without local fields or spin–orbit coupling. The free electrons' damping isn't calculated, but taken as 0.1 eV. The transitions between bands are smeared by 0.1 eV, and their lifetimes, which would smooth peaks and dips, are left out.", "A reflectance is a flat surface's at normal incidence, and the colour is that of its mirror reflection in daylight. They and ε are means over polarisations. The film is free-standing and has that mean ε, and the sunlight is AM1.5G. The sphere is far smaller than the wavelength, and a value for a range is a mean over photon energy.", "The lowest plasmon is taken as the first energy at which ε₁ rises through zero with an ε₂ under 2, or under 5 if that zero is sharp. The strongest peak of energy loss can lie far higher. Over 8 eV ε₁ often grazes zero, so the plasmon can be many eV wide, and another zero could have counted. Its energy hasn't been tested against measurement."], "caution": "The crystal's structure or ground state is in some doubt; see the notes after the results.", "structure": {"cell": {"a": 3.334, "b": 4.402, "c": 9.802}, "sites": [["Mg", "2a", 0, 0, 0], ["In", "4i", 0, 0, 0.3362]], "relaxed_in": "r²SCAN", "starting_structure": "a calculated one from the Alexandria database"}, "values": {"unscreened_plasma_energy_of_free_electrons_eV": 9.23, "least_unscreened_plasma_energy_over_polarisations_eV": 8.6, "polarisation_of_plasmon_and_onset": "along a", "lowest_plasmon_eV": 11.31, "interband_onset_eV": null, "reflectance_percent": {"450 nm": 89, "550 nm": 89, "633 nm": 88, "650 nm": 87}, "permittivity_at_633_nm": {"ε1": -42, "ε2": 22}, "interband_ε2": {"0.5 eV": 80, "0.75 eV": 50, "1 eV": 42, "1.25 eV": 50, "1.5 eV": 37, "2 eV": 20, "3 eV": 4.6, "5 eV": 0.84}, "plasmonic_quality_−ε1/ε2_at_633_nm": 1.9, "colour_CIELAB": {"L*": 95, "a*": 0, "b*": 0, "C*": 1}, "sunlight_absorbed_by_an_opaque_piece_percent": 13, "daylight_through_a_10_nm_film_percent": 13, "width_of_hyperbolic_range_eV": 0.0, "absorption_of_a_small_sphere_in_water_um2_per_um3": {"400 to 700 nm": 3.8, "700 to 1350 nm": 1.6}, "mean_interband_ε2_from_800_to_2500_nm": 50}, "ground_state": {"method": "r²SCAN", "program": "dft", "energy_above_hull_meV_per_atom": 29, "magnetic_order": "none"}, "notes_on_the_results": {"notes": ["The free electrons' plasma energy is 9.23 eV (9.6 along a, 8.6 along b and 9.5 along c). The plasmon is given for light polarised along a, where the crystal conducts best. With the transitions between bands, the lowest plasmon lies at 11.31 eV, where that polarisation's ε₁ rises through zero and ε₂, with the free electrons' part, is 0.07.", "For light polarised along a, the ε₂ of the transitions between bands is already over 1 at 0.3 eV, the lowest energy that is looked at, so no onset is given. But it falls under 1 higher up. Counting only energies below 5 eV, it stays there longest from 4.50 eV, and that stretch lasts up to 20 eV, as far as is looked. A clear window, in which it stays under 1 just above the plasmon, is looked for only where the plasmon lies under 5 eV.", "At 633 nm, depending on the polarisation, it reflects 88% along a, 83% along b and 91% along c, a contrast of 8 points.", "The absorption of a small sphere of it in water has no strong, clear peak between 0.5 and 5 eV, but rises to 84 μm² per μm³ by 5 eV. The sphere's plasmon needs ε₁ near −3.5 and a small ε₂.", "The remaining notes are on the crystal's structure and ground state.", "Another structure of this formula, one built by analogy with a form of MgAl₂, in space group I4_1/amd, lies 10 meV per atom below the crystal."]}, "run_times": {"this_property": ["r²SCAN single point with independent-particle optics (3 atoms, 960 k-points, 480-point k-mesh for the optics, 41 bands, k·p interpolation between the k-points): 36 s on 4 vCPUs (AMD EPYC)."]}}